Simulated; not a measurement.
{"formula": "Na4Al3Si3O12", "space_group": "P-43n", "property": "lattice thermal conductivity", "of": {"temperature_K": 600}, "method": {"name": "the phonons' Boltzmann equation with three-phonon, four-phonon and isotope scattering but none by electrons or spins, and wave-like tunnelling between branches, on forces from r²SCAN", "program": "The DFT code, phono3py 4.13 and FourPhonon 1.3, with our own scripts for the force constants", "known_error": "In our test of r²SCAN near 300 K on 7 crystals with such strongly damped phonons, it was typically a factor of 1.4 from the measured value, and mostly too low. None of those was a metal or a magnet, or held hydrogen."}, "notes": ["The crystal is taken as perfectly ordered, and any mixing of its elements on one kind of site, as in a solid solution, would usually lower the conductivity, and greatly if their masses differ widely.", "The conductivity is a mean over directions, for the perfect lattice as it is at 0 K, whether or not that survives to this temperature.", "The force constants were fitted to the forces in 32 randomly displaced supercells, without the long-range forces of Born charges, which need a gap.", "The forces are those of the ferromagnetic state that was calculated, at 0 K. Heat that the spins carry is left out, and so is their scattering of phonons. That scattering would lower the lattice's part, above all where the spins are disordered.", "In r²SCAN the crystal has no gap, or one of under 0.1 eV. Heat that electrons carry, which is most of a good metal's, is left out, and so is their scattering of phonons. In our test, InAs, InSb and black phosphorus, whose calculated gaps are under 0.1 eV, came within 13% of their measured conductivities. Cu, TiC and θ-TaN came within 15% of the lattice's part in published calculations that have that scattering, but W was 4 times as high. Al was about 2 to 3.5 times as high as published even without it. TiN, HfN, TaC and NbC, which were checked for their high values, were 4 to 9 times as high as published lattice parts.", "The strongest bonds set the cubic forces' share, which says little of a loosely held atom.", "The carriers' medians are weighted by the heat that each mode carries, and that of the free path needn't be the product of the other two. These medians follow whichever modes still carry the heat, so more scattering can raise them.", "Branches are counted from the lowest at each wavevector.", "The phonons' mesh has 125 wavevectors, and a listed mode's share of the heat is that of all its equivalent wavevectors together. The modes nearest Γ also stand for the longer waves that the mesh misses, so their shares, and those of the lowest frequencies, depend on the mesh. The four-phonon rates are sampled at random, so the lifetime and share of a mode that is scattered mostly that way can be far off.", "Tunnelling between branches is in the conductivity, and is left out of the shares of the heat and of the medians.", "The heat capacity and the diffusivity too are the vibrations' alone.", "The supercells' electrons are smeared by 0.2 eV, which weakens any anomaly that comes from the Fermi surface.", "Wavevectors q are in the reciprocal axes of the conventional cell.", "The remaining notes are on the crystal's structure and ground state.", "r²SCAN can choose the wrong magnetic order, or give one to a crystal that really has none."], "caution": "Some of these results are doubtful; see the notes after them.", "values": {"conductivity_W_per_m_K": 2.2, "isotopically_pure_conductivity_W_per_m_K": 2.2, "conductivity_in_100_nm_grains_W_per_m_K": 1.8, "frequency_below_which_heat_is_carried_in_100_nm_grains_cm-1": {"50%": 58, "90%": 391}, "percent_of_heat_by_the_lowest_three_branches_in_100_nm_grains": 71, "lattice_thermal_diffusivity_mm2_per_s": 0.98, "isochoric_heat_capacity_MJ_per_m3_K": 2.3, "heat_carriers": {"median_free_path_nm": 30, "median_speed_km_per_s": 3.2, "median_lifetime_ps": 6.5, "percent_of_heat_capacity_that_carries_half_the_heat": 0.4}, "frequency_below_which_heat_is_carried_cm-1": {"50%": 44, "90%": 252}, "percent_of_heat_by_frequency_cm-1": {"0 to 50": 55, "50 to 100": 29, "100 to 150": 3, "150 to 200": 2, "200 to 250": 1, "250 to 300": 1, "300 to 350": 1, "350 to 400": 1, "400 to 450": 1, "450 to 500": 1, "over 500": 5}, "percent_of_heat_by_branch": {"1": 32, "2": 30, "3": 16, "4": 2, "5": 1, "6": 1, "7 to 132": 18}, "modes_that_carry_the_most_heat": [{"branch": 2, "at": "q = (1/5, 0, 0)", "equivalent_wavevectors": 6, "frequency_cm-1": 30, "speed_km_per_s": 3.9, "lifetime_ps": 22, "percent_of_heat": 12.0}, {"branch": 1, "at": "q = (1/5, 0, 0)", "equivalent_wavevectors": 6, "frequency_cm-1": 30, "speed_km_per_s": 3.9, "lifetime_ps": 22, "percent_of_heat": 12.0}, {"branch": 1, "at": "q = (1/5, 1/5, 0)", "equivalent_wavevectors": 12, "frequency_cm-1": 35, "speed_km_per_s": 3.2, "lifetime_ps": 19, "percent_of_heat": 11.5}, {"branch": 3, "at": "q = (1/5, 1/5, 0)", "equivalent_wavevectors": 12, "frequency_cm-1": 58, "speed_km_per_s": 4.9, "lifetime_ps": 4.3, "percent_of_heat": 6.4}, {"branch": 2, "at": "q = (1/5, 1/5, 0)", "equivalent_wavevectors": 12, "frequency_cm-1": 40, "speed_km_per_s": 3.2, "lifetime_ps": 10, "percent_of_heat": 6.2}, {"branch": 3, "at": "q = (1/5, 0, 0)", "equivalent_wavevectors": 6, "frequency_cm-1": 39, "speed_km_per_s": 4.8, "lifetime_ps": 6.6, "percent_of_heat": 5.3}, {"branch": 1, "at": "q = (1/5, 1/5, 1/5)", "equivalent_wavevectors": 8, "frequency_cm-1": 45, "speed_km_per_s": 3.3, "lifetime_ps": 10, "percent_of_heat": 3.9}, {"branch": 2, "at": "q = (1/5, 1/5, 1/5)", "equivalent_wavevectors": 8, "frequency_cm-1": 45, "speed_km_per_s": 3.3, "lifetime_ps": 10, "percent_of_heat": 3.9}], "heat_capacity_weighted_anharmonic_linewidth_percent_of_frequency": 5.5, "cubic_forces_at_classical_thermal_displacements_percent_of_harmonic": 21, "four_phonon_percent_of_heat_carrying_phonons_scattering": 21, "tunnelling_percent_of_conductivity": 33}, "structure": {"cell": {"a": 8.865}, "sites": [["Na", "8e", 0.176, 0.176, 0.176], ["Al", "6c", 0.25, 0.5, 0], ["Si", "6d", 0.25, 0, 0.5], ["O", "24i", 0.0647, 0.3615, 0.6488]], "relaxed_in": "r²SCAN", "starting_structure": "a calculated one from the Materials Project"}, "ground_state": {"method": "r²SCAN", "program": "dft", "energy_above_hull_meV_per_atom": 26, "magnetic_order": "ferromagnetic", "kind_of_order_is_decided_in_this_method": false}, "notes_on_the_results": {"notes": ["The conductivity would be 22% higher without four-phonon scattering, and unchanged in the relaxation-time approximation.", "Our own correction for the longest sound waves, which phono3py's mesh samples poorly, gives 15% of the conductivity.", "The grains' walls are taken to scatter every phonon. The conductivity in grains includes 0.74 W/(m K) of tunnelling, which was calculated again with the walls' scattering added to the modes' widths.", "Tunnelling isn't calculated again for the mean values without four-phonon scattering and with one isotope of each element, but is held at 0.74 W/(m K).", "By the fitted force constants, the lowest optical mode at Γ is 93 cm⁻¹, with 43% of its kinetic energy on O, 37% on Na and 12% on Al; and the lowest mode of the waves that double the cell, at M, is 64 cm⁻¹, with 46% of its kinetic energy on O, 27% on Na, 16% on Si and 11% on Al. A mode can be low because its atoms are heavy, so these shares needn't show which atom is held most loosely.", "At 600 K its phonons are strongly damped. Heat then also shifts their frequencies, which is left out, and can change the value by a third or more.", "A separate calculation of its harmonic spectrum, by frozen waves, found no imaginary mode at its own wavevectors.", "The remaining notes are on the crystal's structure and ground state.", "The magnetic order is undecided, since a rougher run with opposed spins, which are slight within the atomic spheres, ended near or below parallel spins and wasn't followed up.", "In r²SCAN, a gap as narrow as this crystal's is often half the real one, or less."]}, "run_times": {"this_property": ["Drawing of randomly displaced supercells: 2 s on 4 vCPUs (AMD EPYC).", "r²SCAN single point, 36 runs (spin-polarised): from 58 s (132 atoms, 2×2×2 k-mesh) to 8.5 min (220 atoms, 12 k-points) on 16 vCPUs, summing to 2.1 h.", "phono3py and FourPhonon, phonon Boltzmann transport with three-phonon scattering and randomly sampled four-phonon processes, after a fit of force constants to given forces (44 atoms, 125 three-phonon q-points): 3.5 min on 16 vCPUs (AMD EPYC).", "Together these used 35 vCPU-hours."]}}